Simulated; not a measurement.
{"formula": "ZnCoMnF6", "space_group": "P-31c", "property": "electric field gradients and quadrupole couplings", "method": {"name": "r²SCAN+U (U = 2.3 eV on Co and 1.7 eV on Mn)", "program": "dft", "known_error": "In our tests on 74 crystals, none a known magnet or with a U, 83 quadrupole couplings lay typically 10% from the measured ones, but small ones can be far off, and in four salts with nearly degenerate d orbitals Fe's Mössbauer splittings were mostly 1.6 to 3 times too large."}, "notes": ["The gradients are for atoms at rest. Vzz is the tensor's principal value of largest size. A coupling is the size of eQVzz/h, for the isotope's tabulated quadrupole moment Q (Stone, IAEA, INDC(NDS)-0833, 2021).", "The gradients are those of the magnetic state, whose order, uneven filling of the orbitals or slight distortion can give a site a gradient or an asymmetry that the structure's symmetry forbids. Where it makes a site's atoms differ, the largest is given. An NQR line leaves out the hyperfine field of that order, which would split it.", "The remaining notes are on the crystal's structure and ground state.", "In our tests on five chlorides and bromides, the gap in r²SCAN with a U was up to 1.5 eV too narrow. We have tested no fluoride, whose gap may be several eV too narrow.", "r²SCAN+U can choose the wrong magnetic order, or give one to a crystal that really has none."], "caution": "The crystal's structure or ground state is in some doubt; see the notes after the results.", "values": {"sites": {"Zn": {"Vzz_1e21_V_per_m2": 1.49, "asymmetry": 0.0, "isotope": "67Zn", "quadrupole_coupling_size_MHz": 4.41, "highest_NQR_line_MHz": 1.32}, "Co": {"Vzz_1e21_V_per_m2": 9.7, "asymmetry": 0.0, "Vzz_axis": "along c", "isotope": "59Co", "quadrupole_coupling_size_MHz": 98.5, "highest_NQR_line_MHz": 21.1}, "Mn": {"Vzz_1e21_V_per_m2": 0.36, "asymmetry": 0.0, "isotope": "55Mn", "quadrupole_coupling_size_MHz": 2.91, "highest_NQR_line_MHz": 0.873}, "F": {"Vzz_1e21_V_per_m2": -7.49, "asymmetry": 0.42}}}, "structure": {"cell": {"a": 5.233, "c": 9.107}, "sites": [["Zn", "2c", "1/3", "2/3", 0.25], ["Co", "2d", "2/3", "1/3", 0.25], ["Mn", "2b", 0, 0, 0], ["F", "12i", -0.0022, 0.338, 0.632]], "relaxed_in": "r²SCAN+U (U = 2.3 eV on Co and 1.7 eV on Mn)", "starting_structure": "a calculated one from the Alexandria database"}, "ground_state": {"method": "r²SCAN+U", "program": "dft", "energy_above_hull_meV_per_atom": 15, "magnetic_order": "ferrimagnetic"}, "notes_on_the_results": {"notes": ["By Löwdin's projections, Co's d orbitals hold 7.19 electrons, and dxy + dx²−y² − (dxz + dyz)/2 − dz² is +0.31, with z along the axis of Vzz. These counts move charge from anions to cations, so they compare only between sites with like neighbours, and to about 0.03 electron. A positive imbalance makes Vzz more positive, but uneven p orbitals, which aren't counted, often outweigh it.", "The remaining notes are on the crystal's structure and ground state.", "The electrons with a U may settle in several states, and this is the lowest that a search found in this cell."]}, "run_times": {"this_property": ["r²SCAN+U single point with electric field gradients (18 atoms, 196 k-points, spin-polarised): 13 s on 16 vCPUs (AMD EPYC).", "r²SCAN+U single point (18 atoms, 196 k-points, spin-polarised): 22 s on 16 vCPUs (AMD EPYC).", "Together these used 9.3 vCPU-minutes."]}}